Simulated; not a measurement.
{"formula": "MgHgS2", "space_group": "P3m1", "property": "point defect", "of": {"defect": "F on S's site", "site": ["S", "1b", "1/3", "2/3", 0.105]}, "method": {"name": "r²SCAN supercell at one k-point, searched from several starting structures in PBEsol, corrected for its size, and set against HSE06's band edges", "program": "VASP 6.6.1, with our DFT code for the band edges and the permittivity, and pydefect 0.10.1 for the correction"}, "notes": ["F₂ is taken as no richer than at 1000 K and 1 bar, and all else is at 0 K.", "Only the nearest neighbours are listed, so longer bonds may be left out."], "caution": "Some of these results are doubtful; see the notes after them.", "structure": {"cell": {"a": 4.108, "c": 6.66}, "sites": [["Mg", "1a", 0, 0, 0], ["Hg", "1b", "1/3", "2/3", 0.4892], ["S", "1a", 0, 0, 0.6309], ["S", "1b", "1/3", "2/3", 0.105]], "relaxed_in": "r²SCAN", "starting_structure": "a calculated one from the Open Quantum Materials Database"}, "values": {"host_band_gap_eV": 1.73, "stable_charges": [1, -1], "transition_levels": [{"charges": "+1/-1", "above_valence_band_eV": 1.49, "below_conduction_band_eV": 0.24}], "formation_energy_with_fermi_level_at_valence_band_top_eV": {"+1": 0.39, "-1": 3.36}, "formation_energy_with_fermi_level_in_mid_gap_eV": 1.25, "growth_for_these_energies": {"favours_the_defect": "most", "chemical_potentials_from_elements_at_0_K_eV": {"F": -4.32, "S": -0.48}, "in_equilibrium_with": ["the phases into which the crystal would decompose, in its place", "elemental Hg", "solid HgS from the Materials Project", "solid MgS from the Materials Project", "solid MgF₂ from the Materials Project"]}}, "ground_state": {"method": "r²SCAN", "program": "our DFT code", "energy_above_hull_meV_per_atom": 40, "magnetic_order": "none"}, "notes_on_the_results": {"notes": ["Charges from +1 to −1 were calculated, in a supercell of 48 atoms whose images lie 10.6 Å apart. There, at one mean-value k-point, away from Γ, VASP relaxed 14 defect structures with PBEsol, and then, with r²SCAN, the best at each charge that the defect held. A relaxation stops, often at its first step in the second functional, once it is predicted to gain under 4 meV more in the first or 8 meV in the second, and that gain is counted. One that runs out of steps may have up to 50 meV left. The size correction (after Kumagai and Oba) uses a static permittivity of 10.0 to 12.1 by axis. Of two sites it is on the one that is lowest at a charge of +1, by 0.02 eV in PBEsol. Its other charges were started only there, and on another site its levels may differ.", "Aligned by the mean electrostatic potential, HSE06's valence-band top lies 0.37 eV below r²SCAN's, and its conduction-band bottom 0.20 eV above r²SCAN's, whose gap is 1.16 eV with the supercell's settings. These values leave out spin–orbit coupling, which narrows the ground state's gap by 0.03 eV. Unless it is said below, a deep level stays put while those edges move, so its depth changes by that edge's shift.", "The level (+1/−1) takes more than one electron at once (negative U), and there the charge 0 lies 0.23 eV higher by a hydrogen-like estimate.", "At a charge of +1, it has 2 Mg at 1.93 Å, where S had 3 Mg at 2.47 Å and 1 Hg at 2.56 Å (of which 1 Mg is now 3.73 Å away and 1 Hg is now 3.74 Å away), and lies 0.8 Å off the site, and one Hg atom has moved 0.8 Å away from the defect's site. At a charge of −1, it has 2 Mg at 1.91 Å, where S had 3 Mg at 2.47 Å and 1 Hg at 2.56 Å (of which 1 Mg is now 3.83 Å away and 1 Hg is now 3.01 Å away), and lies 1.6 Å off the site, and one Hg atom has moved 1.2 Å towards the defect's site.", "These energies put the crystal 40 meV per atom above its competing phases of other formulas, so it is taken as level with them, which narrows the chemical potentials' range or fixes them.", "The remaining notes are on the crystal's structure and ground state.", "Another structure of this formula, one from Alexandria in space group Pna2_1, lies 5 meV per atom below the crystal.", "Without spin–orbit coupling, a narrow gap in r²SCAN of a compound of Sb, Te, Hg or Tl can be too wide as well as too narrow."], "on_the_method": {"known_error": "Twenty donors' levels were 0.15 eV from measured ones on average, but the seven deeper than 0.1 eV were 0.4 off and the worst 1.4; formation energies were 0.5 eV off for Schottky and Frenkel pairs, nearly all in halides, and a like calculation of neutral oxygen vacancies was 0.8 eV off."}}, "run_times": {"this_property": ["Our DFT code, r²SCAN single point (4 atoms, 144 k-points): 5 s on 4 vCPUs (Intel Xeon).", "Our DFT code, HSE06 single point (4 atoms, 196 k-points): 22 s on 16 vCPUs (Intel Xeon).", "Our DFT code, r²SCAN single point with band energies (4 atoms, 240 k-points, bands at 4 k-points): 5 s on 4 vCPUs (Intel Xeon).", "Our DFT code, r²SCAN DFPT Γ-point phonons, permittivity and Born charges with their ground state (4 atoms, 288 k-points, 1,125-point k-mesh for the density and further k-points of its own for the field's response): 25 s on 16 vCPUs (AMD EPYC).", "pydefect, finite-size charge corrections, 15 runs: 1 to 3 s each on 4 vCPUs, summing to 29 s.", "Its runs, timed or not, include those on the perfect crystal, and any on an element, but not those behind its hull of competing phases."]}}